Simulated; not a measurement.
{"series": "Ions by the loss of O from Mo(O)X3, in the gas", "what_changes": "the ligand X", "about": "These values are gathered from the members' own records, and the series may have further members that aren't given here. A pair of members is compared in the methods that have both. The methods disagree on it if two put it in opposite orders, each by more than any stated margin, and it's otherwise too close to tell if one is within that margin. Signs are counted likewise. A percentage is null where the mean size is within the margin. Agreement between methods doesn't show that they're right.", "quantities": [{"quantity": "the threshold at 0 K of dissociative attachment, with the electron on what is lost, in eV", "methods_and_checks": ["A threshold is the least energy that an electron has to bring for the parts at rest, with no barrier or resonance calculated, and a negative one means that the step gives out energy. Single points in PySCF, in a triple-zeta basis with diffuse functions (quadruple zeta for CCSD(T)), on ωB97X-D3(BJ) structures, with a shared spin–orbit shift and, unless the value is vertical, zero-point energy. A member may never have been made. Each ion has the lowest form that any start reached. Other isomers weren't searched for, and may lie lower. Thresholds of attachment aren't checked against measurements."], "members": [{"member": "e⁻ + MoOF3 → MoF3 + O⁻ (X = F)", "note": "CCSD(T) is unsure, since its triples move it by 0.61 eV for this value.", "ωB97M-V": 4.33, "PBE0-D3(BJ)": 4.42, "r²SCAN-D4": 4.77, "B2GP-PLYP-D3(BJ)": 4.81, "CCSD(T)": 4.67}, {"member": "e⁻ + MoOCl3 → MoCl3 + O⁻ (X = Cl)", "note": "ωB97M-V is 0.41 eV from CCSD(T) for this value, so the main value is unsure. CCSD(T) is unsure, since its triples move it by 0.66 eV for this value.", "ωB97M-V": 4.34, "PBE0-D3(BJ)": 4.46, "r²SCAN-D4": 4.81, "B2GP-PLYP-D3(BJ)": 4.97, "CCSD(T)": 4.75}, {"member": "e⁻ + MoOBr3 → MoBr3 + O⁻ (X = Br)", "note": "ωB97M-V is 0.44 eV from CCSD(T) for this value, so the main value is unsure. CCSD(T) is unsure, since its triples move it by 0.67 eV for this value.", "ωB97M-V": 4.38, "PBE0-D3(BJ)": 4.51, "r²SCAN-D4": 4.85, "B2GP-PLYP-D3(BJ)": 5.06, "CCSD(T)": 4.82}], "agreement": {"margin": 0.05, "all methods": {"on_each_member's_sign": {"agree": 3, "disagree": 0}, "on_each_pair's_order": {"agree": 0, "disagree": 0, "too_close_to_tell": 3}}, "PBE0-D3(BJ) against ωB97M-V": {"on_each_member's_sign": {"agree": 3, "disagree": 0}, "on_each_pair's_order": {"agree": 0, "disagree": 0, "too_close_to_tell": 3}, "mean_difference": 0.113, "mean_absolute_difference_as_percent_of_the_mean_size": 2.6, "mean_absolute_difference_in_changes_between_members_as_percent_of_their_mean_size": null}, "r²SCAN-D4 against ωB97M-V": {"on_each_member's_sign": {"agree": 3, "disagree": 0}, "on_each_pair's_order": {"agree": 0, "disagree": 0, "too_close_to_tell": 3}, "mean_difference": 0.46, "mean_absolute_difference_as_percent_of_the_mean_size": 10.6, "mean_absolute_difference_in_changes_between_members_as_percent_of_their_mean_size": null}, "B2GP-PLYP-D3(BJ) against ωB97M-V": {"on_each_member's_sign": {"agree": 3, "disagree": 0}, "on_each_pair's_order": {"agree": 0, "disagree": 0, "too_close_to_tell": 3}, "mean_difference": 0.597, "mean_absolute_difference_as_percent_of_the_mean_size": 13.7, "mean_absolute_difference_in_changes_between_members_as_percent_of_their_mean_size": null}, "CCSD(T) against ωB97M-V": {"on_each_member's_sign": {"agree": 3, "disagree": 0}, "on_each_pair's_order": {"agree": 0, "disagree": 0, "too_close_to_tell": 3}, "mean_difference": 0.397, "mean_absolute_difference_as_percent_of_the_mean_size": 9.1, "mean_absolute_difference_in_changes_between_members_as_percent_of_their_mean_size": null}}}, {"quantity": "the threshold at 0 K of dissociative ionisation, in eV", "methods_and_checks": ["A threshold is the least energy that an electron has to bring for the parts at rest, with no barrier or resonance calculated, and a negative one means that the step gives out energy. Single points in PySCF, in a triple-zeta basis with diffuse functions (quadruple zeta for CCSD(T)), on ωB97X-D3(BJ) structures, with a shared spin–orbit shift and, unless the value is vertical, zero-point energy. A member may never have been made. Each ion has the lowest form that any start reached. Other isomers weren't searched for, and may lie lower. The check that follows covers only the members that are marked as within it. On 16 measured thresholds of dissociative ionisation (of halomethanes, three hydrides and three carbonyls), ωB97M-V is off by a mean of 0.25 eV (2.1%), which passes the limit of 3% that was set beforehand, as do its trends."], "members": [{"member": "e⁻ + MoOF3 → MoF3⁺ + O + 2 e⁻ (X = F)", "ωB97M-V": 15.34, "PBE0-D3(BJ)": 15.32, "r²SCAN-D4": 15.57, "B2GP-PLYP-D3(BJ)": 15.68, "CCSD(T)": 15.61}, {"member": "e⁻ + MoOCl3 → MoCl3⁺ + O + 2 e⁻ (X = Cl)", "ωB97M-V": 14.91, "PBE0-D3(BJ)": 14.8, "r²SCAN-D4": 15.07, "B2GP-PLYP-D3(BJ)": 15.2, "CCSD(T)": 15.13}, {"member": "e⁻ + MoOBr3 → MoBr3⁺ + O + 2 e⁻ (X = Br)", "ωB97M-V": 14.69, "PBE0-D3(BJ)": 14.52, "r²SCAN-D4": 14.78, "B2GP-PLYP-D3(BJ)": 14.89, "CCSD(T)": 14.85}], "agreement": {"margin": 0.05, "all methods": {"on_each_member's_sign": {"agree": 3, "disagree": 0}, "on_each_pair's_order": {"agree": 3, "disagree": 0}}, "PBE0-D3(BJ) against ωB97M-V": {"on_each_member's_sign": {"agree": 3, "disagree": 0}, "on_each_pair's_order": {"agree": 3, "disagree": 0}, "mean_difference": -0.1, "mean_absolute_difference_as_percent_of_the_mean_size": 0.7, "mean_absolute_difference_in_changes_between_members_as_percent_of_their_mean_size": 23.1}, "r²SCAN-D4 against ωB97M-V": {"on_each_member's_sign": {"agree": 3, "disagree": 0}, "on_each_pair's_order": {"agree": 3, "disagree": 0}, "mean_difference": 0.16, "mean_absolute_difference_as_percent_of_the_mean_size": 1.1, "mean_absolute_difference_in_changes_between_members_as_percent_of_their_mean_size": 21.5}, "B2GP-PLYP-D3(BJ) against ωB97M-V": {"on_each_member's_sign": {"agree": 3, "disagree": 0}, "on_each_pair's_order": {"agree": 3, "disagree": 0}, "mean_difference": 0.277, "mean_absolute_difference_as_percent_of_the_mean_size": 1.8, "mean_absolute_difference_in_changes_between_members_as_percent_of_their_mean_size": 21.5}, "CCSD(T) against ωB97M-V": {"on_each_member's_sign": {"agree": 3, "disagree": 0}, "on_each_pair's_order": {"agree": 3, "disagree": 0}, "mean_difference": 0.217, "mean_absolute_difference_as_percent_of_the_mean_size": 1.4, "mean_absolute_difference_in_changes_between_members_as_percent_of_their_mean_size": 16.9}}}, {"quantity": "the threshold at 0 K of dissociative attachment, with the electron on what remains, in eV", "methods_and_checks": ["A threshold is the least energy that an electron has to bring for the parts at rest, with no barrier or resonance calculated, and a negative one means that the step gives out energy. Single points in PySCF, in a triple-zeta basis with diffuse functions (quadruple zeta for CCSD(T)), on ωB97X-D3(BJ) structures, with a shared spin–orbit shift and, unless the value is vertical, zero-point energy. A member may never have been made. Each ion has the lowest form that any start reached. Other isomers weren't searched for, and may lie lower. Thresholds of attachment aren't checked against measurements."], "members": [{"member": "e⁻ + MoOF3 → MoF3⁻ + O (X = F)", "note": "CCSD(T) is unsure, since its triples move it by 0.88 eV for this value. The triplet of MoF3⁻ lies too close to its quintet to be sure of its spin.", "ωB97M-V": 4.61, "PBE0-D3(BJ)": 4.59, "r²SCAN-D4": 5.09, "B2GP-PLYP-D3(BJ)": 4.97, "CCSD(T)": 4.78}, {"member": "e⁻ + MoOCl3 → MoCl3⁻ + O (X = Cl)", "note": "ωB97M-V is 0.37 eV from CCSD(T) for this value, so the main value is unsure. CCSD(T) is unsure, since its triples move it by 1.05 eV for this value.", "ωB97M-V": 3.29, "PBE0-D3(BJ)": 3.43, "r²SCAN-D4": 3.99, "B2GP-PLYP-D3(BJ)": 3.95, "CCSD(T)": 3.66}, {"member": "e⁻ + MoOBr3 → MoBr3⁻ + O (X = Br)", "note": "ωB97M-V is 0.42 eV from CCSD(T) for this value, so the main value is unsure. CCSD(T) is unsure, since its triples move it by 1.09 eV for this value.", "ωB97M-V": 3.06, "PBE0-D3(BJ)": 3.24, "r²SCAN-D4": 3.81, "B2GP-PLYP-D3(BJ)": 3.85, "CCSD(T)": 3.47}], "agreement": {"margin": 0.05, "all methods": {"on_each_member's_sign": {"agree": 3, "disagree": 0}, "on_each_pair's_order": {"agree": 3, "disagree": 0}}, "PBE0-D3(BJ) against ωB97M-V": {"on_each_member's_sign": {"agree": 3, "disagree": 0}, "on_each_pair's_order": {"agree": 3, "disagree": 0}, "mean_difference": 0.1, "mean_absolute_difference_as_percent_of_the_mean_size": 3.1, "mean_absolute_difference_in_changes_between_members_as_percent_of_their_mean_size": 12.9}, "r²SCAN-D4 against ωB97M-V": {"on_each_member's_sign": {"agree": 3, "disagree": 0}, "on_each_pair's_order": {"agree": 3, "disagree": 0}, "mean_difference": 0.643, "mean_absolute_difference_as_percent_of_the_mean_size": 17.6, "mean_absolute_difference_in_changes_between_members_as_percent_of_their_mean_size": 17.4}, "B2GP-PLYP-D3(BJ) against ωB97M-V": {"on_each_member's_sign": {"agree": 3, "disagree": 0}, "on_each_pair's_order": {"agree": 3, "disagree": 0}, "mean_difference": 0.603, "mean_absolute_difference_as_percent_of_the_mean_size": 16.5, "mean_absolute_difference_in_changes_between_members_as_percent_of_their_mean_size": 27.7}, "CCSD(T) against ωB97M-V": {"on_each_member's_sign": {"agree": 3, "disagree": 0}, "on_each_pair's_order": {"agree": 3, "disagree": 0}, "mean_difference": 0.317, "mean_absolute_difference_as_percent_of_the_mean_size": 8.7, "mean_absolute_difference_in_changes_between_members_as_percent_of_their_mean_size": 15.5}}}]}